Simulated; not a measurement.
{"formula": "ScZrFeNi", "space_group": "P4mm", "property": "relaxed structure and formation energy", "method": {"name": "r²SCAN", "program": "dft", "known_error": "On magnetic metals in our tests, it missed measured formation enthalpies by 0.08 eV per atom and volumes by 2% on average. Its competing phases and elements may have used any of our builds. Put on one zero, their energies agreed within 0.13 meV per atom in nine of ten, but about one magnetic run in fifty ended in another state."}, "notes": ["A learned potential took the relaxation's first steps, and DFT finished it. No distortion of lower symmetry was looked for, except any that an order of spins or orbitals brings, so the crystal may be unstable against one.", "The hull is built from a list of measured and predicted phases of these elements, in the same method. Most of those were relaxed by a learned potential and then loosely by DFT, which in a few left the potential's cell as it was.", "In our tests the cohesive energies of 22 transition metals missed by 0.4 eV per atom on average, and a compound carries its elements' errors in proportion.", "The states at the Fermi level are averaged over about 0.1 eV.", "Our list of phases has no other structure of this formula, so none was compared.", "r²SCAN puts the magnetic metals Cr, Fe and Co too low in energy beside many of their compounds, so one that has been made can seem unstable, most of all where that element is among its competing phases. In our tests, the formation energies of CoSb, Co₂P, Zr₂Co, HfCo₂, FeGe, FeSi and Cr₃Si lay about 0.1 to 0.2 eV per atom above measured ones, but those of Pt's alloys with Cr or Fe (CrPt₃, FePt, FePt₃ and Fe₃Pt) lay about as far below.", "r²SCAN can give a metal moments that are too large, or that the real one lacks, and can choose the wrong order."], "values": {"formation_energy_eV_per_atom": -0.211, "energy_above_hull_meV_per_atom": 117, "cohesive_energy_eV_per_atom": 4.97, "band_gap_eV": 0.0, "states_at_fermi_level_per_eV_per_atom": 0.56, "unenhanced_sommerfeld_coefficient_mJ_per_K2_per_mol_of_atoms": 1.32, "density_g_per_cm3": 6.49, "volume_Å3_per_atom": 16.03, "magnetic_order": "ferromagnetic", "kind_of_order_is_decided_in_this_method": true, "net_moment_μB_per_formula_unit": 0.76, "dimensions_of_bonding": 3, "is_polar": true, "nearest_neighbours_Å": {"Zr–Fe": 2.69, "Zr–Ni": 2.76, "Sc–Fe": 2.78}, "neighbours": {"Sc": "4 Fe at 2.78 Å, 4 Ni at 2.78 Å, 2 Zr at 3.10 and 3.22 Å and 4 Sc at 3.19 Å", "Zr": "4 Fe at 2.69 Å, 4 Ni at 2.76 Å, 2 Sc at 3.10 and 3.22 Å and 4 Zr at 3.19 Å", "Fe": "4 Zr at 2.69 Å, 4 Sc at 2.78 Å, 2 Ni at 3.06 and 3.25 Å and 4 Fe at 3.19 Å", "Ni": "4 Zr at 2.76 Å, 4 Sc at 2.78 Å, 2 Fe at 3.06 and 3.25 Å and 4 Ni at 3.19 Å"}, "lowest_mixture_of_other_formulas": [{"formula": "ScZrFe4", "space_group": "F-43m", "share_of_atoms": 0.375, "formation_energy_eV_per_atom": -0.211, "structure_is_from": "the Materials Project"}, {"formula": "ScZrNi", "space_group": "Pnma", "share_of_atoms": 0.375, "formation_energy_eV_per_atom": -0.357, "structure_is_by_analogy": true}, {"formula": "ScNi", "space_group": "Pm-3m", "share_of_atoms": 0.125, "formation_energy_eV_per_atom": -0.466, "structure_is_from": "the Materials Project"}, {"formula": "ZrNi", "space_group": "Cmcm", "share_of_atoms": 0.125, "formation_energy_eV_per_atom": -0.456, "structure_is_from": "the Materials Project"}], "energy_above_that_mixture_meV_per_atom": 117}, "structure": {"cell": {"a": 3.186, "c": 6.314}, "sites": [["Sc", "1a", 0, 0, 0], ["Zr", "1a", 0, 0, 0.4904], ["Fe", "1b", 0.5, 0.5, 0.2576], ["Ni", "1b", 0.5, 0.5, 0.7421]], "relaxed_in": "r²SCAN", "before_relaxation": {"source": "a calculated one from the Alexandria database", "space_group": "P4mm", "cell": {"a": 3.157, "c": 6.411}, "sites": [["Sc", "1a", 0, 0, 0], ["Zr", "1a", 0, 0, 0.4867], ["Fe", "1b", 0.5, 0.5, 0.2524], ["Ni", "1b", 0.5, 0.5, 0.7435]]}}, "notes_on_the_results": {"notes": ["The formation energy is relative to hcp Sc (ferromagnetic in r²SCAN, unlike the real metal; the moments lower that metal by about 40 meV per Sc atom), ω-Zr (lower in r²SCAN than its usual form), ferromagnetic bcc Fe and ferromagnetic fcc Ni."]}, "run_times": {"relaxation_and_ground_state": ["The learned potential PET-OMat, first guess at the structure, which DFT may not use (4 atoms): 11 s on 4 vCPUs (AMD EPYC).", "r²SCAN single point, 14 runs: from 7 s (4 atoms, 648 k-points, light settings) to 43 s (8 atoms, 400 k-points, spin-polarised, light settings) on 4 vCPUs, summing to 6.0 min.", "r²SCAN single point, 3 runs (spin-polarised): from 29 s (16 atoms, 252 k-points, light settings) to 1.9 min (16 atoms, 864 k-points) on 16 vCPUs (AMD EPYC), summing to 3.1 min.", "r²SCAN relaxation (4 atoms, 576 k-points, spin-polarised, 6 steps): 31 s on 4 vCPUs (Intel Xeon).", "r²SCAN relaxation, 7 runs (spin-polarised): from 17 s (4 atoms, 3,456 k-points, 5 steps) to 2.3 min (16 atoms, 864 k-points, 4 steps) on 16 vCPUs (AMD EPYC), summing to 5.2 min.", "r²SCAN single point (4 atoms, 576 k-points, spin-polarised, light settings): 39 s on 4 vCPUs (AMD EPYC).", "r²SCAN single point with band energies (4 atoms, 3,456 k-points, bands at 306 k-points, spin-polarised): 20 s on 16 vCPUs (AMD EPYC).", "Together these used 2.8 vCPU-hours."]}}